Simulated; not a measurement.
{"formula": "BeCl2", "space_group": "I4_1/acd", "property": "effective masses", "method": {"name": "r²SCAN without spin–orbit coupling or phonons, as the bare bands' conductivity masses, averaged over each edge's carriers at 300 K", "program": "The DFT code and BoltzTraP2 26.3.1", "known_error": "We have no test on bands as narrow as its holes', whose masses depend strongly on the functional, and whose real carriers often hop as small polarons, while in our tests the electrons' masses of 12 semiconductors were 8% off HSE06's."}, "notes": ["A carrier's mass is the harmonic mean over directions.", "The distance to the next band is the least at one k-point, among the states within 0.1 eV of the edge.", "The remaining notes are on the crystal's structure and ground state.", "The gap of a halide in r²SCAN is typically 25 to 35% too narrow, by our tests."], "values": {"electron_mass_mₑ": 1.0, "electron_masses_by_direction_mₑ": {"in the ab plane": 0.96, "along c": 1.2}, "electron_density_of_states_mass_mₑ": 1.0, "effective_density_of_conduction_states_at_300_K_per_cm3": 2.5e+19, "conduction_bottom_at": "Γ", "distance_to_the_next_conduction_band_eV": 0.31, "hole_mass_mₑ": 8.7, "hole_masses_by_direction_mₑ": {"in the ab plane": 6.3, "along c": 36}, "hole_density_of_states_mass_mₑ": 11, "effective_density_of_valence_states_at_300_K_per_cm3": 9.6e+20, "valence_top_at": "Γ", "distance_to_the_next_valence_band_eV": 0.0}, "structure": {"origin_choice": 2, "cell": {"a": 10.841, "c": 18.035}, "sites": [["Be", "32g", 0.0844, 0.125, 0.311], ["Cl", "16d", 0, 0.25, 0.0061], ["Cl", "16e", 0.1809, 0, 0.25], ["Cl", "32g", 0.0394, 0.0356, 0.8755]], "relaxed_in": "r²SCAN", "starting_structure": "a measured one from the Crystallography Open Database"}, "ground_state": {"method": "r²SCAN", "program": "dft", "energy_above_hull_meV_per_atom": 0, "magnetic_order": "none"}, "notes_on_the_results": {"notes": ["Two bands meet at the valence top, to within 5 meV."]}, "run_times": {"this_property": ["r²SCAN single point with band energies, 6 runs (48 atoms, 16 k-points): from 7 s (bands at 1 k-point) to 2.4 min (bands at 320 k-points) on 16 vCPUs (AMD EPYC), summing to 6.8 min.", "BoltzTraP2, band interpolation and Boltzmann transport (48 atoms, 26 bands, 188 irreducible k-points): 5 s on 4 vCPUs (AMD EPYC).", "Together these used 1.8 vCPU-hours."]}}